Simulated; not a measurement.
{"formula": "Tl2MnGeBr6", "space_group": "R-3", "property": "relaxed structure and formation energy", "method": {"name": "r²SCAN+U+rVV10 (U = 1.7 eV on Mn)", "program": "our DFT code", "known_error": "On oxides and halides with a U in our tests, it missed measured formation enthalpies by 0.03 eV per atom and volumes by 2% on average. Its competing phases and elements may have used any of our builds. Put on one zero, their energies agreed within 0.13 meV per atom in nine of ten, but about one magnetic run in fifty ended in another state."}, "notes": ["A learned potential took the relaxation's first steps, and DFT finished it. No distortion of lower symmetry was looked for, except any that an order of spins or orbitals brings, so the crystal may be unstable against one.", "The values with spin–orbit coupling rest on a further run, with no atom moved and the spins started along c. All the others leave it out. In our tests on six compounds, our DFT code and VASP differed by 0.01 eV per atom on average in the coupling's effect on the formation energy.", "The hull is built from a list of measured and predicted phases of these elements, in the same method. Most of those were relaxed by a learned potential and then loosely by DFT, which in a few left the potential's cell as it was.", "The energies of the metals with a U, and of O₂, F₂ and Cl₂, each have a shift that is fitted to measured formation enthalpies.", "Through its 9 Br, Tl shares faces with 1 Mn and 1 Ge, edges with 6 Tl, 3 Mn and 3 Ge, and corners with 6 Tl. Through its 6 Br, Mn shares faces with 2 Tl, edges with 6 Tl, and corners with 6 Ge. Through its 6 Br, Ge shares faces with 2 Tl, edges with 6 Tl, and corners with 6 Mn.", "Our list of phases has no other structure of this formula, so none was compared.", "Its gap is called direct or indirect in the zone of the magnetic cell, which is twice as large as the crystal's primitive cell and folds its bands.", "In our tests on five chlorides and bromides, the gap in r²SCAN with a U was up to 1.5 eV too narrow.", "r²SCAN+U+rVV10 can choose the wrong magnetic order, or give one to a crystal that really has none."], "structure": {"cell": {"a": 7.622, "c": 17.997}, "sites": [["Tl", "6c", 0, 0, 0.2464], ["Mn", "3a", 0, 0, 0], ["Ge", "3b", 0, 0, 0.5], ["Br", "18f", 0.0082, 0.4354, 0.7494]], "relaxed_in": "r²SCAN+U+rVV10 (U = 1.7 eV on Mn)", "before_relaxation": {"source": "a calculated one from the Alexandria database", "space_group": "R-3", "cell": {"a": 7.698, "c": 18.512}, "sites": [["Tl", "6c", 0, 0, 0.2334], ["Mn", "3a", 0, 0, 0], ["Ge", "3b", 0, 0, 0.5], ["Br", "18f", 0.0116, 0.4408, 0.7493]]}}, "values": {"formation_energy_eV_per_atom": -0.907, "energy_above_hull_meV_per_atom": 48, "band_gap_eV": 2.58, "gap_is_direct": false, "least_direct_gap_eV": 2.67, "density_g_per_cm3": 5.59, "volume_Å3_per_atom": 30.18, "magnetic_order": "antiferromagnetic", "kind_of_order_is_decided_in_this_method": true, "net_moment_μB_per_formula_unit": 0.0, "formation_energy_with_spin_orbit_eV_per_atom": -0.867, "band_gap_with_spin_orbit_eV": 2.55, "dimensions_of_bonding": 3, "is_polar": false, "nearest_neighbours_Å": {"Mn–Br": 2.66, "Ge–Br": 2.76, "Tl–Br": 3.29}, "neighbours": {"Tl": "9 Br (3 at 3.29, 3 at 3.68 and 3 at 3.83 Å) [3 more Br at 4.34 Å]", "Mn": "6 Br at 2.66 Å [MnBr₆ octahedron]", "Ge": "6 Br at 2.76 Å [GeBr₆ octahedron, angles 87 to 93°]", "Br": "1 Mn at 2.66 Å, 1 Ge at 2.76 Å (Mn–Br–Ge 158°) and 3 Tl (1 at 3.29, 1 at 3.68 and 1 at 3.83 Å)"}, "lowest_mixture_of_other_formulas": [{"formula": "TlGeBr3", "space_group": "P2_12_12_1", "share_of_atoms": 0.5, "formation_energy_eV_per_atom": -0.75, "structure_is_by_analogy": true}, {"formula": "TlMnBr3", "space_group": "Pnma", "share_of_atoms": 0.5, "formation_energy_eV_per_atom": -1.159, "structure_is_by_analogy": true}], "energy_above_that_mixture_meV_per_atom": 48}, "notes_on_the_results": {"notes": ["The formation energy is relative to hcp Tl, Mn's fitted energy, diamond Ge and solid Br₂.", "Occupations of the d shells' natural orbitals, out of 1 for each spin, with U = 1.7 eV on Mn: Mn, majority 1.00 × 3, 0.99 × 2 and minority 0.11 × 2, 0.03 × 3."]}, "run_times": {"relaxation_and_ground_state": ["The learned potential PET-OMat, first guess at the structure, which DFT may not use (10 atoms): 9 s on 4 vCPUs (AMD EPYC).", "Our DFT code, r²SCAN+U+rVV10 single point, 4 runs (10 atoms, spin-polarised): from 8 s (3×3×3 k-mesh, light settings) to 16 s (3×3×3 k-mesh) on 4 vCPUs (Intel Xeon), summing to 46 s.", "Our DFT code, r²SCAN+U+rVV10 single point, 3 runs (20 atoms, spin-polarised, light settings): from 8 s (25 k-points) to 17 s (32 k-points) on 16 vCPUs (Intel Xeon), summing to 41 s.", "Our DFT code, r²SCAN+U+rVV10 relaxation, 4 runs (spin-polarised): from 6 s (10 atoms, 5×5×5 k-mesh, 2 steps) to 23 s (10 atoms, 6×6×6 k-mesh, 2 steps) on 16 vCPUs, summing to 66 s.", "Our DFT code, r²SCAN+U+rVV10 single point with band energies, 4 runs (20 atoms, spin-polarised): from 6 s (12 k-points, bands at 9 k-points) to 4.8 min (108 k-points, bands at 89 k-points) on 16 vCPUs, summing to 6.1 min.", "Our DFT code, r²SCAN+U+rVV10+SOC single point with band energies (20 atoms, 12 k-points, bands at 9 k-points): 49 s on 16 vCPUs (Intel Xeon).", "Together these used 2.4 vCPU-hours."]}}